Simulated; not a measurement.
{"formula": "CaScPd2Al4", "space_group": "Amm2", "property": "electric field gradients and quadrupole couplings", "method": {"name": "r²SCAN", "program": "our DFT code", "known_error": "In our tests on 74 crystals, 83 quadrupole couplings of various elements lay typically 10% from the measured ones, and within 25% four times in five, though small ones can be far off."}, "notes": ["The gradients are for atoms at rest. Vzz is the tensor's principal value of largest size. A coupling is the size of eQVzz/h, for the isotope's tabulated quadrupole moment Q (Stone, IAEA, INDC(NDS)-0833, 2021). A site's number counts its element's sites in the structure's order."], "caution": "Some of these results are doubtful; see the notes after them.", "structure": {"cell": {"a": 7.008, "b": 4.234, "c": 9.879}, "sites": [["Ca", "2a", 0, 0, 0], ["Sc", "2b", 0.5, 0, 0.1377], ["Pd", "2a", 0, 0, 0.2806], ["Pd", "2b", 0.5, 0, 0.8588], ["Al", "4c", 0.2028, 0, 0.7128], ["Al", "4c", 0.3087, 0, 0.4218]], "relaxed_in": "r²SCAN", "starting_structure": "a calculated one from the Open Quantum Materials Database"}, "values": {"sites": {"Ca": {"Vzz_1e21_V_per_m2": 2.34, "asymmetry": 0.92, "isotope": "43Ca", "quadrupole_coupling_size_MHz": 2.31, "highest_NQR_line_MHz": 0.45}, "Sc": {"Vzz_1e21_V_per_m2": -3.26, "asymmetry": 0.94, "isotope": "45Sc", "quadrupole_coupling_size_MHz": 17.3, "highest_NQR_line_MHz": 3.36}, "Pd1": {"Vzz_1e21_V_per_m2": 5.85, "asymmetry": 0.63, "isotope": "105Pd", "quadrupole_coupling_size_MHz": 93.4, "highest_NQR_line_MHz": 26.3}, "Pd2": {"Vzz_1e21_V_per_m2": -4.68, "asymmetry": 0.28, "isotope": "105Pd", "quadrupole_coupling_size_MHz": 74.8, "highest_NQR_line_MHz": 22.1}, "Al1": {"Vzz_1e21_V_per_m2": 1.55, "asymmetry": 0.49, "Vzz_axis": "at 59° to its shortest bond (to Pd)", "isotope": "27Al", "quadrupole_coupling_size_MHz": 5.5, "highest_NQR_line_MHz": 1.58}, "Al2": {"Vzz_1e21_V_per_m2": 1.72, "asymmetry": 0.19, "Vzz_axis": "along c", "isotope": "27Al", "quadrupole_coupling_size_MHz": 6.09, "highest_NQR_line_MHz": 1.81}}}, "ground_state": {"method": "r²SCAN", "program": "our DFT code", "energy_above_hull_meV_per_atom": 31, "magnetic_order": "none"}, "notes_on_the_results": {"notes": ["By Löwdin's projections, Al1's p orbital along the axis of Vzz holds 0.73 electrons, and the two across it 0.82 each on average; Al2's p orbital along the axis of Vzz holds 0.75 electrons, and the two across it 0.82 each on average. These counts move charge from anions to cations, so they compare only between sites with like neighbours, and to about 0.03 electron. In our tests an imbalance of under 0.2 electron followed the gradient poorly.", "The gradient at Pd1 and Pd2 is what is left of large parts that cancel. In our repeats of gradients over 0.3 × 10²¹ V/m² that passed our other checks, our DFT code's and VASP's sizes differed by over a quarter at 3 of 36 sites of Pd and 12 of 55 of Pt.", "At Ca, Sc, Pd1 and Pd2, a coarser mesh of k-points may change the gradient by up to a quarter, or by 0.04 × 10²¹ V/m² where it is small.", "Where the asymmetry is near 1, Vzz's sign and axis say little."]}, "run_times": {"this_property": ["Our DFT code, r²SCAN single point with electric field gradients, 2 runs (8 atoms): 15 s (1,344 k-points) and 22 s (2,700 k-points) on 16 vCPUs (AMD EPYC).", "Our DFT code, r²SCAN single point (8 atoms, 600 k-points): 37 s on 4 vCPUs (AMD EPYC).", "Together these used 12 vCPU-minutes."]}}